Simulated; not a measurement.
{"material": "amorphous SiO₂", "defect": "Pt in place of Si", "method": "These results are calculated by density functional theory, in the hybrid HSE06 unless a key names another functional. The film is modelled by 6 periodic cells, with no surface, which were chosen from 12 for a low energy, a wide gap and few dangling bonds. First the learned potential PET-MAD-S 1.6 quenched them from the melt at about 80 K/ps, with springs to keep hot anions from pairing. r²SCAN then aged each by keeping whichever of over 100 local disturbances lowered it, and r²SCAN+rVV10 relaxed it to zero stress. Plain r²SCAN then relaxed its atoms once more. Each site is a random Si atom of a cell. The film only relaxes about the defect, and isn't melted or annealed with it, so an impurity that was there during growth may be bonded otherwise. Our plane-wave PAW DFT code relaxed each charge at fixed volume and spin, first in r²SCAN (500 eV) from distorted starts and from the neighbouring charges' structures, and then in HSE06 (450 eV) from the best of those, at the k-point (¼, ¼, ¼), with Γ too for the band edges. Spin–orbit coupling and zero-point motion are left out. Charged cells have Kumagai and Oba's correction, and vertical levels that of Gake et al., both in our own code, with the film's dielectric constants from perturbation theory in r²SCAN, at Γ in one to three of its cells.", "known_error": "In our tests, mostly on vacancies, H and main-group guests in oxides and nitrides, a site's thermodynamic level in HSE06 moved by 0.05 eV in VASP at the same structures (root mean square), by 0.2 in a cell four times as large, and by 0.2 with 60% more starts, which moved a mean of six sites by 0.1. Most hardly moved, and a few by 1 eV or more. Those starts moved HSE06's vertical levels by 0.4 eV, and formation energies in both HSE06 and r²SCAN by 0.2, apart from two sites in Si₃N₄. Where we compared them, HSE06's gaps of such cells lay from about 1.5 eV under measured ones (SiO₂ and AlN) to about 1 over (Nb₂O₅), so whether a level near an edge is in a real film's gap isn't settled.", "check_against_measurements": "In HSE06, eleven vertical levels in amorphous oxides were 0.9 eV from measured absorption, photoemission and detrapping energies (root mean square), which misses our bar of 0.6, though an absorption also has the attraction that these leave out. The error in a change was 1.2 eV, against 2.1 for predicting none. HSE06's thermodynamic levels in two silicate glasses failed against redox potentials in melts: under 80% of pairs were in order, and changes were worse than predicting none. A melt compensates each charge and these cells don't, and the errors follow the defect's charge, by about 1 eV for each unit.", "warnings": ["Some of these results are doubtful; see the notes after them."], "definitions": "A level is the Fermi level at which two relaxed charges are equal in energy, whatever barrier lies between them. A vertical level keeps the atoms of its first charge, and has no attraction between electron and hole. Each method's edges are its own highest filled and lowest empty levels of the same cell with nothing added. They can be tail states, and they and the film's own traps can lie on the miscoordinated atoms that a fast quench leaves. U is the level at which a charge gains an electron less that at which it loses one. It is given only at sites where every carrier is on or beside the defect, and the spin on the Pt changes in both steps with no bond between anions made or broken, so its mean needn't be the difference of the mean levels. A carrier counts as spread if under about half of it lies in a sphere of 15 atoms' volume. So small a cell can't hold a shallow, hydrogen-like state. A state with no unpaired electron is spin-restricted. Each method has its own state of each charge, which is the lowest that it found, except that one with a spread carrier has to be 0.7 eV lower to count, and one with a carrier trapped elsewhere 0.5 eV. Charges that weren't tried can be lower, as the film itself can trap further carriers. A bond is any contact within 0.45 Å of the covalent radii's sum that no third atom bridges at over 80°. Formation energies have the Fermi level at the method's own valence edge, and exchange atoms with fcc Pt and Si. They leave out what the glass itself gained, where undoing the defect shows a gain. If the Pt held all the change, its formal valence would be the charge plus 4. An atom's spin or share is that in its Voronoi cell.", "charges_tried": ["+1", "0", "−1", "−2"], "charges_left_out_as_too_large_for_the_cell": ["−3", "−4"], "site": "5 of 6", "place_angstrom": [9.73, 3.69, 2.53], "bonds_of_the_Si_that_was_there_in_r2scan": "O at 1.61, O at 1.62, O at 1.63, O at 1.64 Å", "the_host_cells_atoms_by_number_of_bonds_in_r2scan": {"O": {"2": 72}, "Si": {"4": 36}}, "structure_before_relaxing_made_from_the_r2scan_host": {"lattice_angstrom": [[11.877, -0.06, -0.297], [-0.068, 11.385, -0.465], [-0.317, -0.476, 11.243]], "positions_angstrom": {"O1": [5.76, 6.25, 10.24], "O2": [6.48, -0.36, 7.38], "O3": [9.84, 4.15, 0.96], "O4": [4.8, 6.81, 7.69], "O5": [5.25, 3.54, -0.12], "O6": [11.4, 9.49, 7.95], "O7": [1.22, 1.02, 10.57], "O8": [0.94, 4.47, 8.99], "O9": [3.06, 2.71, 9.34], "O10": [4.76, 6.53, 3.7], "O11": [6.75, 5.13, 1.15], "O12": [8.39, 1.08, 6.36], "O13": [3.46, 5.29, 9.33], "O14": [11.2, 0.19, 5.59], "O15": [4.84, 10.05, 8.8], "O16": [8.43, 9.53, -0.23], "O17": [0.31, 7.93, 6.27], "O18": [10.52, 5.15, 7.31], "O19": [1.69, 4.62, 3.09], "O20": [1.73, 10.85, 5.32], "O21": [11.64, 9.66, 3.37], "O22": [7.74, 4.56, 10.16], "O23": [7.79, 10.16, 4.8], "O24": [3.38, 1.71, 6.04], "O25": [1.14, 8.69, 1.66], "O26": [3.09, -0.08, 7.99], "O27": [7.16, 10.96, 9.42], "O28": [11.54, 10.78, 1.01], "O29": [11.13, 3.67, 3.34], "O30": [5.88, 9.14, 3.41], "O31": [1.48, 3.14, 5.09], "O32": [8.21, 7.13, 0.59], "O33": [2.55, 6.49, 1.58], "O34": [5.38, 1.32, 9.15], "O35": [4.0, 4.14, 4.92], "O36": [0.9, 0.68, 3.74], "O37": [10.39, 8.42, 1.27], "O38": [9.08, 2.22, 2.79], "O39": [0.43, 2.06, 1.6], "O40": [10.5, 5.2, 9.89], "O41": [5.85, 4.47, 8.34], "O42": [8.43, 3.48, 5.41], "O43": [0.14, 6.98, 8.76], "O44": [8.76, 6.06, 5.4], "O45": [2.18, 11.55, 1.0], "O46": [9.72, 10.61, 9.69], "O47": [0.37, 5.49, 5.24], "O48": [2.37, 10.06, 9.78], "O49": [11.27, 2.87, 10.47], "O50": [2.61, 6.65, 6.09], "O51": [4.87, 4.12, 2.52], "O52": [2.78, 4.05, 7.15], "O53": [8.74, 4.79, 3.16], "O54": [9.83, 7.63, 7.18], "O55": [2.08, 3.88, 0.6], "O56": [8.58, 0.67, 0.89], "O57": [3.46, 8.61, 2.96], "O58": [8.94, 10.24, 7.17], "O59": [8.21, 9.15, 2.38], "O60": [2.93, 8.65, 7.65], "O61": [7.23, 0.16, 3.11], "O62": [4.5, 8.36, 5.51], "O63": [6.49, 4.88, 4.53], "O64": [12.04, 5.45, 0.88], "O65": [10.86, 0.6, 8.24], "O66": [10.53, 2.55, 6.63], "O67": [8.22, 3.13, 7.99], "O68": [8.02, 5.79, 7.86], "O69": [1.38, 7.4, 3.87], "O70": [1.12, 1.52, 7.31], "O71": [4.06, 1.26, -0.15], "O72": [6.72, 2.42, 1.75], "Si73": [2.38, 0.64, 6.76], "Si74": [1.17, 6.89, 5.38], "Si75": [8.08, 4.83, 4.62], "Si76": [5.0, 4.93, 3.92], "Si77": [8.91, 2.57, 6.63], "Si78": [0.38, 11.02, 4.43], "Si79": [1.68, 5.13, 1.58], "Si80": [2.34, -0.01, 11.17], "Si81": [4.96, 5.73, 8.9], "Si82": [11.41, 1.22, 6.86], "Si83": [0.97, 2.71, 0.21], "Si84": [2.16, 7.78, 2.51], "Si85": [0.64, 4.23, 4.26], "Si86": [2.52, 4.12, 8.73], "Si87": [3.27, 9.99, 8.44], "Si88": [7.87, 1.35, 2.16], "Si89": [11.62, 9.34, 1.76], "Si90": [11.41, 7.98, 7.39], "Si91": [5.91, 3.77, 1.33], "Si92": [10.19, 10.55, 8.15], "Si93": [8.62, 11.03, -0.79], "Si94": [7.47, 4.44, 8.57], "Si95": [5.99, -0.18, 8.91], "Si96": [4.7, 8.15, 3.91], "Si97": [9.28, 6.15, 6.92], "Si98": [3.75, 7.59, 6.74], "Si99": [-0.37, 5.43, 8.9], "Si100": [0.83, 0.6, 2.14], "Si101": [4.27, 1.99, 10.14], "Si102": [7.25, 6.03, -0.09], "Si103": [7.87, 10.96, 6.2], "Si104": [8.8, 8.56, 1.0], "Si105": [10.65, 4.21, 11.17], "Si106": [7.23, 10.04, 3.3], "Si107": [2.95, 3.27, 5.77], "Pt108": [9.73, 3.69, 2.53]}}, "gap_in_hse06_ev": 7.45, "gap_in_r2scan_ev": 6.3, "levels": [{"charges": "+1/0", "above_valence_edge_in_hse06_ev": 1.09, "below_conduction_edge_in_hse06_ev": 6.36, "above_valence_edge_in_r2scan_ev": 0.57}, {"charges": "0/−1", "above_valence_edge_in_hse06_ev": 4.22, "below_conduction_edge_in_hse06_ev": 3.22, "above_valence_edge_in_r2scan_ev": 3.4}, {"charges": "−1/−2", "above_valence_edge_in_hse06_ev": 4.92, "below_conduction_edge_in_hse06_ev": 2.53, "above_valence_edge_in_r2scan_ev": 4.17}], "vertical_levels": [{"from_charge": "+1", "to_charge": "0", "above_valence_edge_in_hse06_ev": 2.03, "below_conduction_edge_in_hse06_ev": 5.42}, {"from_charge": "0", "to_charge": "+1", "above_valence_edge_in_hse06_ev": 0.25, "below_conduction_edge_in_hse06_ev": 7.2}, {"from_charge": "0", "to_charge": "−1", "above_valence_edge_in_hse06_ev": 5.84, "below_conduction_edge_in_hse06_ev": 1.61}, {"from_charge": "−1", "to_charge": "0", "above_valence_edge_in_hse06_ev": 2.4, "below_conduction_edge_in_hse06_ev": 5.05}, {"from_charge": "−1", "to_charge": "−2", "above_valence_edge_in_hse06_ev": 7.13, "below_conduction_edge_in_hse06_ev": 0.32}, {"from_charge": "−2", "to_charge": "−1", "above_valence_edge_in_hse06_ev": 3.37, "below_conduction_edge_in_hse06_ev": 4.08}], "u_by_charge_in_hse06_ev": {"0": 3.14, "−1": 0.7}, "states_in_hse06": [{"charge": "+1", "unpaired_electrons": 1, "carriers": "on or beside the defect", "lowest_of_the_charges_tried_at_fermi_levels": "below 1.09 eV", "formation_energy_in_r2scan_ev": 9.07, "correction_included_in_hse06_ev": 0.56, "bonds_of_the_added_Pt": "O at 1.89, O at 1.90, O at 1.94, O at 1.96, O at 2.12, O at 2.35 Å", "atoms_with_most_spin": [{"atom": "O3", "spin": 0.36, "from_the_added_atom_angstrom": 2.0, "bonds": "Si at 1.66, Pt at 1.96 Å"}, {"atom": "Pt108", "spin": 0.34}, {"atom": "O38", "spin": 0.16, "from_the_added_atom_angstrom": 1.9, "bonds": "Si at 1.66, Pt at 1.90 Å"}, {"atom": "O29", "spin": 0.11, "from_the_added_atom_angstrom": 1.9, "bonds": "Si at 1.62, Pt at 1.94 Å"}], "unpaired_electrons_tried_in_either_method": [1, 3, 5], "starts": {"HSE06": 3, "r²SCAN": 17}, "largest_force_ev_per_angstrom": 0.012, "relaxed_positions_of_atoms_that_moved_over_0.15_angstrom": {"O3": [9.85, 4.24, 0.81], "O6": [11.36, 9.38, 8.06], "O7": [1.08, 0.93, 10.62], "O8": [0.92, 4.39, 8.72], "O10": [5.13, 6.47, 3.83], "O16": [8.59, 9.57, -0.18], "O18": [10.53, 5.19, 6.99], "O19": [0.42, 4.52, 2.86], "O22": [7.76, 4.72, 10.08], "O24": [3.52, 1.67, 5.94], "O25": [1.16, 8.47, 1.75], "O28": [11.56, 10.57, 1.0], "O29": [11.32, 2.97, 4.15], "O31": [2.15, 3.42, 4.55], "O33": [2.39, 6.12, 1.95], "O35": [4.64, 4.07, 5.05], "O37": [10.38, 8.28, 1.37], "O38": [9.01, 2.28, 2.93], "O39": [0.01, 1.92, 1.59], "O40": [10.34, 4.98, 9.47], "O42": [8.57, 3.56, 5.48], "O44": [8.74, 6.14, 5.2], "O47": [0.57, 5.32, 5.43], "O49": [11.16, 2.77, 10.36], "O52": [2.9, 3.98, 7.01], "O53": [9.62, 4.81, 3.29], "O55": [1.82, 3.66, 0.82], "O57": [3.53, 8.3, 2.98], "O63": [6.96, 4.66, 3.88], "O64": [12.03, 5.58, 0.32], "O65": [11.15, 0.49, 8.24], "O66": [10.52, 2.48, 6.82], "O68": [8.01, 5.76, 7.67], "O69": [1.35, 7.3, 4.02], "O70": [1.16, 1.65, 7.04], "Si74": [1.22, 6.8, 5.53], "Si75": [8.45, 4.75, 4.43], "Si76": [5.37, 4.86, 3.84], "Si79": [1.31, 5.03, 1.53], "Si83": [0.75, 2.58, 0.22], "Si84": [2.14, 7.58, 2.66], "Si85": [0.7, 4.06, 4.46], "Si86": [2.52, 4.08, 8.56], "Si89": [11.64, 9.16, 1.83], "Si96": [4.83, 8.06, 3.93], "Si97": [9.24, 6.18, 6.73], "Si99": [-0.41, 5.33, 8.62], "Si100": [0.69, 0.49, 2.14], "Si105": [10.57, 4.2, 10.84], "Si107": [3.36, 3.27, 5.65], "Pt108": [10.49, 3.36, 2.44]}}, {"charge": "0", "unpaired_electrons": 0, "carriers": "on or beside the defect", "lowest_of_the_charges_tried_at_fermi_levels": "above 1.09 eV and below 4.22 eV", "formation_energy_in_r2scan_ev": 9.64, "bonds_of_the_added_Pt": "O at 1.89, O at 1.96, O at 2.00, O at 2.04, O at 2.12, O at 2.36 Å", "unpaired_electrons_tried_in_either_method": [0, 2, 4], "starts": {"HSE06": 2, "r²SCAN": 15}, "largest_force_ev_per_angstrom": 0.047, "relaxed_positions_of_atoms_that_moved_over_0.15_angstrom": {"O3": [9.76, 4.08, 0.73], "O4": [4.83, 6.95, 7.8], "O6": [11.35, 9.35, 8.1], "O8": [0.92, 4.39, 8.71], "O10": [5.16, 6.48, 3.84], "O16": [8.63, 9.58, -0.2], "O17": [0.31, 7.81, 6.39], "O18": [10.52, 5.18, 7.02], "O19": [0.46, 4.53, 2.89], "O22": [7.73, 4.75, 10.06], "O24": [3.54, 1.69, 5.96], "O25": [1.16, 8.48, 1.79], "O28": [11.59, 10.57, 1.01], "O29": [11.39, 2.91, 4.22], "O31": [2.21, 3.46, 4.56], "O33": [2.37, 6.13, 1.94], "O35": [4.69, 4.08, 5.08], "O37": [10.38, 8.3, 1.4], "O38": [9.02, 2.24, 2.97], "O39": [0.08, 1.91, 1.59], "O40": [10.31, 4.91, 9.5], "O42": [8.6, 3.6, 5.49], "O43": [0.02, 6.85, 8.8], "O44": [8.78, 6.15, 5.18], "O46": [9.73, 10.79, 9.65], "O47": [0.59, 5.3, 5.47], "O49": [11.23, 2.75, 10.33], "O52": [2.94, 3.99, 7.03], "O53": [9.67, 4.81, 3.27], "O55": [1.86, 3.68, 0.84], "O57": [3.52, 8.29, 3.01], "O58": [9.04, 10.38, 7.13], "O63": [7.0, 4.68, 3.88], "O64": [11.99, 5.53, 0.33], "O65": [11.23, 0.46, 8.22], "O66": [10.49, 2.47, 6.89], "O68": [7.98, 5.76, 7.64], "O69": [1.34, 7.3, 4.05], "O70": [1.17, 1.69, 7.03], "Si74": [1.22, 6.78, 5.56], "Si75": [8.51, 4.75, 4.4], "Si76": [5.41, 4.87, 3.85], "Si79": [1.29, 5.03, 1.54], "Si83": [0.79, 2.58, 0.23], "Si84": [2.13, 7.57, 2.69], "Si85": [0.71, 4.03, 4.49], "Si86": [2.52, 4.09, 8.58], "Si89": [11.64, 9.18, 1.85], "Si96": [4.84, 8.07, 3.94], "Si97": [9.24, 6.16, 6.72], "Si99": [-0.44, 5.3, 8.67], "Si105": [10.51, 4.11, 10.88], "Si107": [3.39, 3.3, 5.66], "Pt108": [10.55, 3.35, 2.46]}}, {"charge": "−1", "unpaired_electrons": 1, "carriers": "on or beside the defect", "lowest_of_the_charges_tried_at_fermi_levels": "above 4.22 eV and below 4.92 eV", "formation_energy_in_r2scan_ev": 13.04, "correction_included_in_hse06_ev": 0.27, "bonds_of_the_added_Pt": "O at 1.91, O at 2.01, O at 2.04, O at 2.19, O at 2.36 Å", "atoms_with_most_spin": [{"atom": "Pt108", "spin": 0.62}, {"atom": "O38", "spin": 0.23, "from_the_added_atom_angstrom": 2.2, "bonds": "Si at 1.58, Pt at 2.19 Å"}], "other_minima": [{"uncorrected_energy_over_this_in_hse06_ev": 0.96, "unpaired_electrons": 3}], "unpaired_electrons_tried_in_either_method": [1, 3], "starts": {"HSE06": 3, "r²SCAN": 27}, "largest_force_ev_per_angstrom": 0.005, "relaxed_positions_of_atoms_that_moved_over_0.15_angstrom": {"O3": [9.66, 4.07, 0.54], "O4": [4.79, 6.94, 7.81], "O8": [0.95, 4.44, 8.73], "O10": [4.99, 6.43, 3.88], "O18": [10.54, 5.19, 7.03], "O19": [1.06, 4.64, 2.99], "O22": [7.76, 4.8, 10.01], "O24": [3.59, 1.66, 6.13], "O26": [2.94, -0.03, 8.07], "O29": [11.34, 3.02, 4.05], "O31": [2.1, 3.24, 4.8], "O33": [2.44, 6.33, 1.65], "O35": [4.62, 4.0, 5.06], "O38": [8.95, 1.97, 3.15], "O39": [0.12, 1.99, 1.54], "O40": [10.4, 5.03, 9.53], "O42": [8.6, 3.63, 5.45], "O44": [8.83, 6.16, 5.14], "O47": [0.59, 5.29, 5.45], "O49": [11.28, 2.8, 10.27], "O52": [3.02, 4.03, 7.11], "O53": [9.47, 4.8, 3.08], "O55": [1.94, 3.75, 0.7], "O57": [3.51, 8.37, 3.0], "O58": [9.0, 10.37, 7.12], "O61": [7.04, 0.07, 3.0], "O63": [6.92, 4.75, 3.96], "O64": [11.95, 5.48, 0.47], "O65": [11.11, 0.51, 8.25], "O66": [10.5, 2.51, 6.83], "O68": [7.99, 5.79, 7.58], "O70": [1.16, 1.67, 7.13], "Si74": [1.22, 6.77, 5.46], "Si75": [8.49, 4.78, 4.33], "Si76": [5.34, 4.84, 3.87], "Si79": [1.42, 5.08, 1.51], "Si84": [2.15, 7.63, 2.58], "Si85": [0.73, 4.02, 4.43], "Si94": [7.44, 4.55, 8.45], "Si97": [9.27, 6.17, 6.68], "Si99": [-0.4, 5.35, 8.66], "Si105": [10.52, 4.13, 10.88], "Si107": [3.37, 3.24, 5.76], "Pt108": [10.42, 3.35, 2.29]}}, {"charge": "−2", "unpaired_electrons": 0, "carriers": "on or beside the defect", "lowest_of_the_charges_tried_at_fermi_levels": "above 4.92 eV", "formation_energy_in_r2scan_ev": 17.21, "correction_included_in_hse06_ev": 1.16, "bonds_of_the_added_Pt": "O at 1.92, O at 2.02, O at 2.03, O at 2.44 Å", "other_minima": [{"uncorrected_energy_over_this_in_hse06_ev": 0.83, "unpaired_electrons": 2}], "unpaired_electrons_tried_in_either_method": [0, 2], "starts": {"HSE06": 2, "r²SCAN": 21}, "largest_force_ev_per_angstrom": 0.013, "relaxed_positions_of_atoms_that_moved_over_0.15_angstrom": {"O1": [5.84, 6.39, 10.29], "O2": [6.35, -0.53, 7.55], "O3": [9.68, 4.75, 0.73], "O4": [4.78, 7.12, 7.84], "O5": [5.18, 3.38, 0.22], "O6": [11.21, 9.51, 7.91], "O7": [0.98, 1.22, 10.49], "O8": [1.12, 4.62, 9.11], "O9": [3.2, 2.85, 9.48], "O10": [4.75, 6.5, 3.89], "O11": [6.83, 5.05, 0.96], "O12": [7.9, 0.99, 6.21], "O13": [3.54, 5.47, 9.47], "O14": [11.19, 0.29, 5.47], "O15": [4.61, 10.1, 8.95], "O16": [8.88, 9.49, -0.21], "O18": [10.76, 5.03, 7.41], "O19": [0.55, 4.37, 3.29], "O20": [1.82, 11.22, 5.15], "O21": [11.88, 9.71, 3.4], "O22": [7.8, 4.77, 9.9], "O23": [7.53, 9.98, 4.85], "O24": [3.59, 1.87, 6.22], "O25": [1.16, 8.43, 1.72], "O26": [3.01, 0.07, 7.98], "O27": [7.05, 10.6, 9.55], "O28": [11.43, 10.52, 0.99], "O29": [11.76, 2.77, 5.16], "O30": [5.79, 9.01, 3.27], "O31": [2.35, 3.65, 4.81], "O33": [2.47, 6.02, 2.16], "O34": [5.43, 1.24, 9.42], "O35": [4.8, 4.19, 5.35], "O36": [0.68, 0.83, 3.55], "O37": [10.43, 8.23, 1.58], "O38": [9.21, 1.62, 3.17], "O39": [-0.31, 1.87, 1.33], "O40": [10.65, 5.6, 9.87], "O41": [5.79, 4.75, 8.27], "O42": [7.97, 3.37, 5.36], "O43": [0.27, 7.11, 8.67], "O44": [9.45, 5.54, 5.16], "O45": [1.81, 11.7, 0.85], "O46": [9.65, 10.9, 9.51], "O47": [0.57, 5.38, 5.69], "O48": [2.05, 10.2, 9.66], "O49": [11.16, 3.17, 10.42], "O50": [2.71, 6.76, 6.12], "O51": [5.28, 4.15, 2.8], "O52": [3.0, 4.19, 7.28], "O53": [8.54, 4.29, 2.91], "O54": [9.89, 7.44, 7.0], "O55": [1.71, 3.58, 1.08], "O57": [3.34, 8.42, 3.09], "O58": [8.88, 10.35, 7.08], "O60": [2.82, 8.83, 7.56], "O61": [7.06, 0.01, 3.09], "O63": [6.93, 5.5, 4.47], "O64": [12.13, 5.65, 0.79], "O65": [10.99, 0.68, 7.93], "O66": [10.01, 2.5, 6.76], "O67": [7.74, 2.98, 7.93], "O68": [8.14, 5.55, 7.42], "O69": [1.18, 7.25, 4.0], "O70": [1.12, 1.76, 7.26], "O71": [3.82, 1.24, -0.16], "O72": [6.85, 2.31, 1.86], "Si73": [2.37, 0.9, 6.75], "Si74": [1.19, 6.85, 5.54], "Si75": [8.31, 4.64, 4.43], "Si76": [5.43, 5.06, 4.13], "Si77": [8.45, 2.45, 6.56], "Si78": [0.4, 11.21, 4.34], "Si79": [1.3, 4.9, 1.97], "Si80": [2.04, 0.13, 11.06], "Si81": [4.99, 5.97, 8.98], "Si82": [11.37, 1.61, 6.48], "Si83": [0.59, 2.74, 0.23], "Si84": [2.07, 7.52, 2.7], "Si85": [0.75, 3.98, 4.86], "Si86": [2.68, 4.25, 8.85], "Si87": [3.09, 10.14, 8.42], "Si88": [7.95, 1.17, 2.3], "Si89": [11.69, 9.17, 1.87], "Si91": [6.13, 3.7, 1.5], "Si92": [10.18, 10.77, 7.97], "Si94": [7.39, 4.49, 8.37], "Si95": [5.91, -0.29, 9.1], "Si97": [9.56, 5.88, 6.73], "Si98": [3.76, 7.78, 6.78], "Si99": [-0.19, 5.58, 8.94], "Si100": [0.43, 0.56, 2.0], "Si101": [4.28, 1.97, 10.32], "Si103": [7.64, 10.87, 6.2], "Si105": [10.62, 4.58, 11.11], "Si106": [7.13, 9.93, 3.28], "Si107": [3.48, 3.47, 5.92], "Pt108": [9.77, 3.16, 1.98]}}], "notes_on_the_results": {"warnings": ["HSE06 often shares a hole between two O in silica, as at five of our six sites of Al there, where spin resonance finds it on one."]}}